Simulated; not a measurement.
{"material": "HfO2 with Ti on 9.38% of the cation sites, stress-free", "series": ["Fluorite oxides with 3 Ti on cation sites, in a cell of 32 formula units, stress-free: the host changes", "HfO2 with 3 X on cation sites, in a cell of 32 formula units, stress-free: the element X changes", "HfO2 with n Ti on cation sites, in a cell of 32 formula units, stress-free: the number n changes"], "method": "Plane-wave PAW DFT in our DFT code, with static nuclei, in a neutral periodic cell of 32 formula units, Hf29Ti3O64. Structures were searched with the learned potential PET-MAD, which also proposed the steps, and relaxed on r²SCAN+rVV10's forces at the k-point (¼, ¼, ¼). Values in r²SCAN, PBEsol and LDA are each relaxed again in that functional, on its own lattice, and HSE06's are single points on the r²SCAN+rVV10 structures. Energies, gaps and charges are taken on four k-points that include Γ, after a search for lower electronic states, which also tries spin in the main method, and in the others if the gap is narrow. A gap is between the last filled and the first empty level there, a defect's included. The smooth cutoff is centred at 570 eV, or 510 eV in HSE06. The cell's edges are free and its angles held, but for the monoclinic phase's own. The polar phase's long axis is a, its polar and spacer layers alternate along b, and its polar axis is c. Space groups are those of the pure oxides. Each phase was tested for a plateau by relaxing its atoms further, towards 0.001 eV/Å, and then its cell if they moved, and any fall of over 0.5 meV per formula unit was kept. The cations are in one fixed quasi-random arrangement. Coordinations are Hoppe's effective ones, with their weighted bond lengths. The search for the tetragonal phase leans against forms in which Hf and Zr lose their eighth bond, and of two searches for a sevenfold phase, one that keeps it whole is preferred to one that half collapses. Two cells' levels are lined up by the mean electrostatic potential at their O atoms. There is no vibrational, surface or interface energy.", "known_errors": ["The checks against measurements give mean differences, for r²SCAN+rVV10 unless another method is named. Our marks were set beforehand. A value's is in brackets, and changes between compositions or stresses have to be within 50% of their size, with 80% going the right way.", "The polar phase's lattice constants, against measured ones of HfO2 with Ce, Y or Zr and of ZrO2: 0.6% off on 16 values (mark 1%). This met our marks.", "The HSE06 gap, against a film of Hf0.5Zr0.5O2: 6% too high on 1 value (mark 10%). This met our marks.", "The tetragonal phase's energy over the monoclinic's at 0 K, against the heats of that change in hot HfO2 and ZrO2: 28% too high on 2 values (mark 30%); the change is 98% off. This missed our marks.", "Whether the dopants with which one lab found a high remanent polarisation (Y, La, Sr, Ba, Nd, Sm and Er) favour polar over monoclinic HfO2, at 6.25%, more than those with a low one (Al, Ga, In, Mg, Co and Ni): 42 of 42 pairs go the right way. This met our marks. The order within either group wasn't tested.", "Which way HfO2's phases move with more Y, Sr, Ba, Mg or Ce, against experiment: 5 of 6 go the right way. This met our marks. The wrong one is Mg's.", "Other dopants weren't checked, nor the effects of vacancies or strain.", "VASP's r²SCAN+rVV10 differs by 6% on 23 energies (of 36 meV per formula unit on average).", "In undoped crystals, on 33 energies (of 47 meV per formula unit on average), the differences from the RPA are 6% for r²SCAN+rVV10, 33% for r²SCAN, 13% for PBEsol, 35% for LDA and 50% for HSE06.", "A doped cell's stress-free phases are searched twice, the second time harder. So a lower form may remain.", "Another quasi-random arrangement of the dopants changed 84 energies between phases by 24% on average, and 28 meV per formula unit at most."], "doubts": ["Some of these results are doubtful; see the notes after them."], "energy_over_the_polar_phase_meV_per_formula_unit": {"monoclinic (P2₁/c)": {"r²SCAN+rVV10": -49.4, "r²SCAN": -65.1, "PBEsol": -66.1, "LDA": -55.9, "HSE06": -72.9, "methods_agree_on_the_sign": "yes"}, "antipolar orthorhombic (Pbca)": {"r²SCAN+rVV10": -15.3, "r²SCAN": -9.1, "PBEsol": -12.7, "LDA": -16.1, "HSE06": -5.2, "methods_agree_on_the_sign": "yes"}, "tetragonal (P4₂/nmc)": {"r²SCAN+rVV10": 45.7, "r²SCAN": 41.6, "PBEsol": 42.5, "LDA": 45.7, "HSE06": 33.7, "methods_agree_on_the_sign": "yes"}, "non-polar orthorhombic (Pbcn)": {"r²SCAN+rVV10": 34.0, "r²SCAN": -7.1, "PBEsol": 34.1, "LDA": 91.0, "HSE06": -33.7, "methods_agree_on_the_sign": "no"}}, "lowest_of_these": {"r²SCAN+rVV10": "monoclinic", "r²SCAN": "monoclinic", "PBEsol": "monoclinic", "LDA": "monoclinic", "HSE06": "monoclinic"}, "r²SCAN+rVV10_over_the_polar_phase_in_two_other_quasi_random_arrangements_searched_once_meV_per_formula_unit": [{"monoclinic": -50.3, "antipolar": -17.9, "tetragonal": 53.1, "Pbcn": 36.5}, {"monoclinic": -49.3, "antipolar": -15.9, "tetragonal": 45.6, "Pbcn": 34.3}], "changes": {"from": "HfO2, stress-free", "the monoclinic (P2₁/c) phase's energy over the polar phase's, in meV per formula unit": {"r²SCAN+rVV10": -5.2, "r²SCAN": -3.4, "PBEsol": -5.3, "LDA": -6.3, "HSE06": -3.6, "methods_agree_on_the_sign": "yes"}, "the antipolar orthorhombic (Pbca) phase's energy over the polar phase's, in meV per formula unit": {"r²SCAN+rVV10": 4.5, "r²SCAN": 6.9, "PBEsol": 4.0, "LDA": 2.5, "HSE06": 8.2, "methods_agree_on_the_sign": "yes"}, "the tetragonal (P4₂/nmc) phase's energy over the polar phase's, in meV per formula unit": {"r²SCAN+rVV10": -35.6, "r²SCAN": -41.1, "PBEsol": -32.8, "LDA": -22.6, "HSE06": -43.5, "methods_agree_on_the_sign": "yes"}, "the non-polar orthorhombic (Pbcn) phase's energy over the polar phase's, in meV per formula unit": {"r²SCAN+rVV10": -31.9, "r²SCAN": -27.5, "PBEsol": -28.5, "LDA": -32.0, "HSE06": -29.6, "methods_agree_on_the_sign": "yes"}, "the polar phase's gap, in eV": {"r²SCAN+rVV10": -1.62, "r²SCAN": -1.58, "PBEsol": -1.4, "LDA": -1.38, "HSE06": -1.49, "methods_agree_on_the_sign": "yes"}, "the polar phase's last filled and first empty levels, in eV": {"HSE06": [0.04, -1.45]}}, "phases": {"polar orthorhombic (Pca2₁)": {"search": "PET-MAD relaxed 51 starts, of which 51 kept this phase, and r²SCAN+rVV10 refined 2.", "r²SCAN+rVV10": {"a_b_c_A": [5.224, 4.989, 5.025], "volume_per_cation_site_A3": 32.74, "by_element": {"Ti": {"coordination": 5.8, "bond_A": 2.006, "bader_charge_e": 2.36}, "Hf": {"coordination": 6.7, "bond_A": 2.127, "bader_charge_e": 2.73}, "O": {"coordination": 3.4, "bond_A": 2.113, "bader_charge_e": -1.35}}, "mean_anion_shifts_from_fluorite_A": {"tetragonal_along_a": 0.363, "polar_along_c": 0.276, "antipolar_along_c": 0.281}, "rms_shift_from_the_pure_phase_A": 0.07}, "r²SCAN": {"a_b_c_A": [5.252, 5.002, 5.043]}, "PBEsol": {"a_b_c_A": [5.221, 4.988, 5.023]}, "LDA": {"a_b_c_A": [5.166, 4.947, 4.976]}, "gap_eV": {"r²SCAN+rVV10": 3.36, "r²SCAN": 3.4, "PBEsol": 2.98, "LDA": 2.99, "HSE06": 4.65}}, "monoclinic (P2₁/c)": {"search": "PET-MAD relaxed 51 starts, of which 51 kept this phase, and r²SCAN+rVV10 refined 2.", "r²SCAN+rVV10": {"a_b_c_A": [5.249, 5.064, 5.156], "angles_deg": [90.0, 90.0, 99.3], "volume_per_cation_site_A3": 33.82, "by_element": {"Ti": {"coordination": 5.8, "bond_A": 2.01, "bader_charge_e": 2.35}, "Hf": {"coordination": 6.7, "bond_A": 2.122, "bader_charge_e": 2.72}, "O": {"coordination": 3.4, "bond_A": 2.112, "bader_charge_e": -1.34}}}, "r²SCAN": {"a_b_c_A": [5.284, 5.087, 5.154], "angles_deg": [90.0, 90.0, 99.5]}, "PBEsol": {"a_b_c_A": [5.257, 5.07, 5.15], "angles_deg": [90.0, 90.0, 99.7]}, "LDA": {"a_b_c_A": [5.198, 5.021, 5.116], "angles_deg": [90.0, 90.0, 99.6]}, "gap_eV": {"r²SCAN+rVV10": 3.33, "r²SCAN": 3.32, "PBEsol": 2.94, "LDA": 2.96, "HSE06": 4.6}, "last_filled_and_first_empty_levels'_shifts_from_the_polar_phase_eV": {"HSE06": [0.05, 0.0]}}, "antipolar orthorhombic (Pbca)": {"search": "PET-MAD relaxed 51 starts, of which 51 kept this phase, and r²SCAN+rVV10 refined 2.", "r²SCAN+rVV10": {"a_b_c_A": [5.196, 4.962, 5.027], "volume_per_cation_site_A3": 32.4, "by_element": {"Ti": {"coordination": 6.5, "bond_A": 2.043, "bader_charge_e": 2.36}, "Hf": {"coordination": 6.9, "bond_A": 2.13, "bader_charge_e": 2.73}, "O": {"coordination": 3.4, "bond_A": 2.118, "bader_charge_e": -1.35}}}, "r²SCAN": {"a_b_c_A": [5.206, 4.977, 5.041]}, "PBEsol": {"a_b_c_A": [5.195, 4.962, 5.024]}, "LDA": {"a_b_c_A": [5.153, 4.919, 4.979]}, "gap_eV": {"r²SCAN+rVV10": 3.38, "r²SCAN": 3.35, "PBEsol": 2.99, "LDA": 3.03, "HSE06": 4.65}, "last_filled_and_first_empty_levels'_shifts_from_the_polar_phase_eV": {"HSE06": [-0.11, -0.11]}}, "tetragonal (P4₂/nmc)": {"search": "PET-MAD relaxed 83 starts, of which 82 kept this phase, and r²SCAN+rVV10 refined 7.", "r²SCAN+rVV10": {"a_b_c_A": [5.202, 5.029, 5.046], "volume_per_cation_site_A3": 33.0, "by_element": {"Ti": {"coordination": 4.4, "bond_A": 1.884, "bader_charge_e": 2.33}, "Hf": {"coordination": 6.5, "bond_A": 2.126, "bader_charge_e": 2.74}, "O": {"coordination": 3.1, "bond_A": 2.097, "bader_charge_e": -1.35}}, "rms_shift_from_the_pure_phase_A": 0.24, "share_of_Hf_and_Zr_with_eight_bonds_of_those_that_vacancies_allow": 0.69}, "r²SCAN": {"a_b_c_A": [5.235, 5.039, 5.058]}, "PBEsol": {"a_b_c_A": [5.189, 5.028, 5.048]}, "LDA": {"a_b_c_A": [5.121, 4.988, 5.005]}, "gap_eV": {"r²SCAN+rVV10": 3.87, "r²SCAN": 3.81, "PBEsol": 3.43, "LDA": 3.41, "HSE06": 5.18}, "last_filled_and_first_empty_levels'_shifts_from_the_polar_phase_eV": {"HSE06": [-0.12, 0.41]}}, "non-polar orthorhombic (Pbcn)": {"search": "PET-MAD relaxed 51 starts, of which 51 kept this phase, and r²SCAN+rVV10 refined 2.", "r²SCAN+rVV10": {"a_b_c_A": [5.687, 4.872, 5.17], "volume_per_cation_site_A3": 35.81, "by_element": {"Ti": {"coordination": 5.6, "bond_A": 1.966, "bader_charge_e": 2.38}, "Hf": {"coordination": 5.8, "bond_A": 2.078, "bader_charge_e": 2.74}, "O": {"coordination": 2.9, "bond_A": 2.065, "bader_charge_e": -1.35}}}, "r²SCAN": {"a_b_c_A": [5.715, 4.875, 5.188]}, "PBEsol": {"a_b_c_A": [5.689, 4.876, 5.165]}, "LDA": {"a_b_c_A": [5.615, 4.854, 5.113]}, "gap_eV": {"r²SCAN+rVV10": 3.97, "r²SCAN": 3.95, "PBEsol": 3.57, "LDA": 3.63, "HSE06": 5.27}, "last_filled_and_first_empty_levels'_shifts_from_the_polar_phase_eV": {"HSE06": [-0.37, 0.24]}}}, "r²SCAN+rVV10_structure_of_the_polar_phase": {"cell_A": [[10.449, 0.0, 0.0], [0.0, 9.977, 0.0], [0.0, 0.0, 10.05]], "fractional_positions": {"Ti": "0.0202 0.0044 0.0011; 0.2301 0.5069 0.2525; 0.5237 0.5006 0.5062", "Hf": "0.0165 0.0094 0.4990; 0.9845 0.2400 0.2465; 0.9837 0.2399 0.7521; 0.0187 0.5102 0.0033; 0.0144 0.5084 0.4983; 0.9850 0.7433 0.2505; 0.9852 0.7429 0.7497; 0.2337 0.0115 0.2486; 0.2332 0.0065 0.7521; 0.2635 0.2435 0.0004; 0.2646 0.2454 0.5018; 0.2336 0.5092 0.7470; 0.2681 0.7408 0.9996; 0.2644 0.7376 0.4939; 0.5139 0.0088 0.0015; 0.5148 0.0089 0.4994; 0.4849 0.2468 0.2518; 0.4832 0.2417 0.7502; 0.5168 0.5107 0.9979; 0.4809 0.7380 0.2500; 0.4833 0.7386 0.7435; 0.7334 0.0092 0.2478; 0.7334 0.0099 0.7508; 0.7676 0.2402 0.9987; 0.7669 0.2408 0.4999; 0.7324 0.5086 0.2521; 0.7361 0.5108 0.7508; 0.7661 0.7446 0.0024; 0.7635 0.7418 0.5010", "O": "0.1340 0.1471 0.1257; 0.1161 0.1473 0.3761; 0.1344 0.1457 0.6269; 0.1116 0.1405 0.8801; 0.0682 0.4128 0.1834; 0.1852 0.4138 0.4255; 0.0669 0.4093 0.6773; 0.1830 0.4110 0.9270; 0.1402 0.6413 0.1302; 0.1113 0.6437 0.3754; 0.1331 0.6460 0.6251; 0.1172 0.6484 0.8772; 0.0649 0.9134 0.1734; 0.1816 0.9094 0.4249; 0.0663 0.9114 0.6793; 0.1803 0.9137 0.9353; 0.3839 0.1143 0.1268; 0.3655 0.1128 0.3763; 0.3831 0.1046 0.6261; 0.3637 0.1077 0.8764; 0.3128 0.3535 0.1872; 0.4383 0.3517 0.4385; 0.3153 0.3387 0.6832; 0.4333 0.3408 0.9321; 0.3865 0.6094 0.1175; 0.3516 0.6074 0.3596; 0.3878 0.6001 0.6116; 0.3678 0.6049 0.8680; 0.3177 0.8454 0.1759; 0.4307 0.8405 0.4289; 0.3145 0.8364 0.6791; 0.4320 0.8421 0.9249; 0.6337 0.1472 0.1256; 0.6156 0.1478 0.3753; 0.6325 0.1463 0.6253; 0.6143 0.1449 0.8756; 0.5665 0.4122 0.1789; 0.6819 0.4121 0.4352; 0.5655 0.4132 0.6765; 0.6845 0.4108 0.9283; 0.6358 0.6467 0.1273; 0.6062 0.6369 0.3805; 0.6343 0.6433 0.6253; 0.6172 0.6482 0.8751; 0.5645 0.9112 0.1808; 0.6822 0.9105 0.4292; 0.5664 0.9098 0.6783; 0.6837 0.9131 0.9331; 0.8883 0.1013 0.1186; 0.8666 0.1048 0.3723; 0.8829 0.1050 0.6235; 0.8652 0.1076 0.8728; 0.8160 0.3387 0.1813; 0.9325 0.3398 0.4287; 0.8162 0.3400 0.6809; 0.9342 0.3431 0.9311; 0.8856 0.6066 0.1265; 0.8621 0.6071 0.3760; 0.8845 0.6059 0.6258; 0.8680 0.6120 0.8768; 0.8149 0.8387 0.1842; 0.9330 0.8401 0.4319; 0.8159 0.8392 0.6835; 0.9374 0.8528 0.9356"}}, "notes_on_the_results": {"doubts": ["The cell that is listed as tetragonal is so only on average. It has distorted with the cell's own period, and only 69% of the Hf and Zr that could have eight bonds keep them. An undistorted tetragonal phase would lie higher."]}, "run_times": ["one phase's search with PET-MAD, and its r²SCAN+rVV10 relaxations in our DFT code, 16 runs (96 atoms): 185 to 694 s each on 4 vCPUs (AMD EPYC).", "one phase's search with PET-MAD, and its r²SCAN+rVV10 relaxations in our DFT code, 4 runs (96 atoms): 156 to 387 s each on 8 vCPUs (AMD EPYC).", "tighter r²SCAN+rVV10 relaxations of the phases in our DFT code, 15 runs (96 atoms): 52 to 91 s each on 8 vCPUs (AMD EPYC).", "r²SCAN+rVV10 single points in our DFT code, with a search for lower electronic states and Bader charges (96 atoms): 764 s on 16 vCPUs (AMD EPYC).", "the phases, bands and saddle relaxed again in r²SCAN, in our DFT code, with steps from PET-MAD (96 atoms): 1,482 s on 8 vCPUs (AMD EPYC).", "tighter r²SCAN relaxations of the phases in our DFT code (96 atoms): 355 s on 8 vCPUs (Intel Xeon).", "r²SCAN single points in our DFT code, with a search for lower electronic states (96 atoms): 354 s on 16 vCPUs (AMD EPYC).", "the phases, bands and saddle relaxed again in PBEsol, in our DFT code, with steps from PET-MAD (96 atoms): 948 s on 8 vCPUs (AMD EPYC).", "tighter PBEsol relaxations of the phases in our DFT code (96 atoms): 520 s on 8 vCPUs (AMD EPYC).", "PBEsol single points in our DFT code, with a search for lower electronic states (96 atoms): 87 s on 16 vCPUs (AMD EPYC).", "the phases, bands and saddle relaxed again in LDA, in our DFT code, with steps from PET-MAD (96 atoms): 1,231 s on 8 vCPUs (AMD EPYC).", "tighter LDA relaxations of the phases in our DFT code (96 atoms): 214 s on 8 vCPUs (AMD EPYC).", "LDA single points in our DFT code, with a search for lower electronic states (96 atoms): 124 s on 16 vCPUs (Intel Xeon).", "HSE06 single points in our DFT code, with a search for lower electronic states (96 atoms): 80 s on one H200.", "r²SCAN+rVV10 single points in our DFT code, with a search for lower electronic states, 2 runs (96 atoms): 208 to 256 s each on 8 vCPUs (AMD EPYC).", "HSE06 single points in our DFT code, with a search for lower electronic states (96 atoms): 80 s on one H100."]}